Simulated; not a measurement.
{"formula": "Zn4TeSe3", "space_group": "R3m", "property": "point defect", "of": {"defect": "Se on Zn's site", "site": ["Zn", "3a", 0, 0, 0.4943]}, "method": {"name": "HSE06 supercell at one k-point, with the atoms held where r²SCAN+rVV10 left them after a search in PBEsol, and corrected for its size", "program": "VASP 6.6.1, with our DFT code for the band gap and the permittivities, and pydefect 0.10.1 for the correction", "known_error": "This sort of defect wasn't checked systematically, but donors' levels deeper than 0.1 eV were 0.3 eV from measured ones on average, and anion vacancies' 0.5 eV."}, "notes": ["Charges from +4 to −2 were calculated, in a supercell of 56 atoms whose images lie 10.8 Å apart. There, at one mean-value k-point, away from Γ, VASP relaxed 27 defect structures with PBEsol, and then, with r²SCAN+rVV10, the best at each charge that the defect held. A relaxation stops, often at its first step in the second functional, once it is predicted to gain under 4 meV more in the first or 8 meV in the second, and that gain is counted. One that runs out of steps may have up to 50 meV left. The size correction (after Kumagai and Oba) uses a static permittivity of 9.6 to 9.8 by axis. Of three sites it is on the one that is lowest at a charge of +4, by 0.53 and 0.67 eV in PBEsol. Its other charges were started only there, and on another site its levels may differ. Of the four sites that Zn has, only three were calculated.", "Only the nearest neighbours are listed, so longer bonds may be left out.", "The remaining notes are on the crystal's structure and ground state.", "Without spin–orbit coupling, a narrow gap in r²SCAN+rVV10 of a compound of Sb, Te, Hg or Tl can be too wide as well as too narrow.", "With spin–orbit coupling a gap in r²SCAN+rVV10 is usually too narrow, so it needn't be nearer the real one than the gap without."], "caution": "Some of these results are doubtful; see the notes after them.", "values": {"host_band_gap_eV": 1.52, "stable_charges": [0, -1, -2], "further_charges_may_be_stable": true, "transition_levels": [{"charges": "0/-1", "above_valence_band_eV": 1.02, "below_conduction_band_eV": 0.49}, {"charges": "-1/-2", "above_valence_band_eV": 1.19, "below_conduction_band_eV": 0.32}]}, "structure": {"cell": {"a": 4.07, "c": 39.843}, "sites": [["Zn", "3a", 0, 0, 0], ["Zn", "3a", 0, 0, 0.2418], ["Zn", "3a", 0, 0, 0.4943], ["Zn", "3a", 0, 0, 0.7469], ["Te", "3a", 0, 0, 0.3077], ["Se", "3a", 0, 0, 0.061], ["Se", "3a", 0, 0, 0.5557], ["Se", "3a", 0, 0, 0.8083]], "relaxed_in": "r²SCAN+rVV10", "starting_structure": "a calculated one from the Alexandria database"}, "ground_state": {"method": "r²SCAN+rVV10", "program": "our DFT code", "energy_above_hull_meV_per_atom": 23, "magnetic_order": "none"}, "notes_on_the_results": {"notes": ["VASP then ran HSE06 on three of the defect's structures and on the perfect cell, with the atoms held. Those are the states that were stable in r²SCAN or might become so, and the hybrid hasn't tested any other charge. The valence-band top is the perfect cell's highest level, moved by r²SCAN's step from its k-point to the true top, and the gap of 1.5 eV is HSE06's by our DFT code. These values leave out spin–orbit coupling, which narrows the ground state's gap by 0.27 eV.", "As the Fermi level rises through the gap, the defect's charge seems to go from 0 to −1, then −2. (0/−1) lies 1.02 eV above the valence-band top and 0.49 eV below the conduction-band bottom. (−1/−2) lies 1.19 eV above the valence-band top and 0.32 eV below the conduction-band bottom. No positive state was found to be stable in the gap.", "Counting from the valence-band top, the study from r²SCAN+rVV10's energies, in the same gap, has (0/−1) at 0.90 eV; (−1/−2) at 1.12 eV.", "At a charge of 0, it has 3 Se at 2.52 to 2.60 Å, where Zn had 4 Se at 2.47 Å (of which 1 Se is now 3.40 Å away), and lies 0.9 Å off the site. At a charge of −1, with one unpaired electron and 62% of the atoms' spin on one Se, it has 3 Se at 2.49 to 3.01 Å, where Zn had 4 Se at 2.47 Å (of which 1 Se is now 3.39 Å away), and lies 1.1 Å off the site. At a charge of −2, it has 2 Se at 2.46 to 2.83 Å and 2 Zn at 2.54 to 2.63 Å, where Zn had 4 Se at 2.47 Å (of which 2 Se are now 3.42 to 3.49 Å away), and lies 1.5 Å off the site, and one Se atom has moved 1.2 Å away from the defect's site.", "The study in r²SCAN has these doubts, which the hybrid hasn't tested. A separate search, for the crystal's doping limits, found this defect lower, with a formation energy at the valence-band top of 2.37 eV at a charge of +2 and 2.31 eV at +1, though perhaps on another site. So a stable charge or a level may be missing or wrong here.", "The charge −1 is stable by only 0.08 eV, which is within this method's error, so it may not be stable at all."]}, "run_times": {"this_property": ["Our DFT code, r²SCAN single point, 2 runs (8 atoms): 8 s (64 k-points) and 9 s (256 k-points) on 4 vCPUs.", "Our DFT code, r²SCAN single point with band energies, 3 runs (8 atoms): from 7 s (64 k-points, bands at 3 k-points) to 22 s (64 k-points, bands at 48 k-points) on 4 vCPUs, summing to 36 s.", "Our DFT code, HSE06 single point (8 atoms, 100 k-points): 50 s on 16 vCPUs (AMD EPYC).", "Our DFT code, r²SCAN DFPT Γ-point phonons, permittivity and Born charges with their ground state (8 atoms, 128 k-points, 432-point k-mesh for the density and further k-points of its own for the field's response): 63 s on 16 vCPUs (AMD EPYC).", "pydefect, finite-size charge corrections, 26 runs: 1 to 3 s each on 4 vCPUs (AMD EPYC), summing to 72 s.", "Its runs, timed or not, include those on the perfect crystal, and the semilocal search for the defect's structures."]}}